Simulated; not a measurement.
{"formula": "NiCrTeO6", "space_group": "P-31c", "property": "orbital make-up of the electronic states", "method": {"name": "r²SCAN+U (U = 2.4 eV on Ni and 1 eV on Cr), with Löwdin's projections of the states", "program": "our DFT code", "known_error": "In our tests on eleven compounds of Cr to Ni, VASP's U, which acts on other orbitals than our DFT code's, gave the d states 1 to 9 points more of the valence edge, in one made the lowest empty state another band's, and moved the d states' centre up by up to 0.4 eV and the anion's p down by up to 0.6 in the five where those were compared, while another choice of orbitals often changes a share by 10 to 60% of itself."}, "notes": ["Our DFT code projects the states on free atoms' orbitals, made orthogonal by Löwdin's method, and our own script averages over energy, so counts and shares are approximate.", "A shell's centre is the mean energy of the middle 80% of its filled states, over all its element's atoms, and its marks are the means around their 10% and 90% points. Its count includes its share of the bonds, so a formally empty shell has one too.", "What a shell has below the lowest energy that is counted, as in the 2s bands of N, O and F, is left out, so its count can be short.", "Energies are from the Fermi level, and states are counted down to −12 eV, or −17 for Te 5s. A shell may have gaps between its marks, so its centre is a mean and needn't be a level. Weight in a distant band can pull a mark far out, and the centre too.", "The U lowers the filled states of the shell that it acts on and raises the empty ones, so these figures depend on its size.", "Densities of states are of both spins, and are converged to about 5%, except beside narrow peaks and in dips. Those at the Fermi level are averaged over about 0.1 eV, so beside a steep edge they take in its tail.", "The rest of the states lies in shells that aren't named, such as most elements' outer s, or in no orbital, as between the atoms. Most metals' empty p shells aren't projected on, so their neighbours' counts and shares take in part of that weight.", "These states are calculated without spin–orbit coupling, which would split Te 5p.", "The remaining notes are on the crystal's structure and ground state.", "r²SCAN+U can choose the wrong magnetic order, or give one to a crystal that really has none."], "caution": "The crystal's structure or ground state is in some doubt; see the notes after the results.", "structure": {"cell": {"a": 5.002, "c": 8.801}, "sites": [["Ni", "2b", 0, 0, 0], ["Cr", "2c", "1/3", "2/3", 0.25], ["Te", "2d", "2/3", "1/3", 0.25], ["O", "12i", 0.0023, 0.3522, 0.1332]], "relaxed_in": "r²SCAN+U (U = 2.4 eV on Ni and 1 eV on Cr)", "starting_structure": "a calculated one from the Open Quantum Materials Database"}, "values": {"filled_shells": {"Ni 3d": {"electrons_per_atom": 8.2, "centre_eV": -2.9, "lower_mark_eV": -5.3, "upper_mark_eV": -1.4}, "Cr 3d": {"electrons_per_atom": 3.9, "centre_eV": -3.09, "lower_mark_eV": -6.1, "upper_mark_eV": -0.5}, "Te 5s": {"electrons_per_atom": 0.7, "centre_eV": -10.04, "lower_mark_eV": -10.3, "upper_mark_eV": -6.7}, "Te 5p": {"electrons_per_atom": 1.2, "centre_eV": -6.09, "lower_mark_eV": -6.9, "upper_mark_eV": -3.3}, "O 2p": {"electrons_per_atom": 5.0, "centre_eV": -3.32, "lower_mark_eV": -6.4, "upper_mark_eV": -1.0}}, "states_at_the_fermi_level_per_eV_per_atom": 0.04, "mean_states_per_eV_per_atom_in_ranges_from_the_fermi_level": {"−1.5 to 0 eV": 0.58, "−0.3 to 0 eV": 0.31, "0 to 0.3 eV": 0.038, "0 to 1.5 eV": 0.074}, "shares_at_the_fermi_level_percent": {"O 2p": 55, "Cr 3d": 38, "Ni 3d": 3, "Te 5s": 1, "the rest": 3}, "states_at_the_fermi_level_per_eV_per_atom_of_its_element": {"Ni 3d": 0.009, "Cr 3d": 0.14, "Te 5s": 0.003, "Te 5p": 0.001, "O 2p": 0.033}}, "ground_state": {"method": "r²SCAN+U", "program": "our DFT code", "energy_above_hull_meV_per_atom": 78, "magnetic_order": "ferrimagnetic"}, "notes_on_the_results": {"notes": ["Within 1.5 eV of the Fermi level the density of states, per eV and atom and averaged over about 0.1 eV, is highest (0.96) at −0.95 eV. Within 1.5 eV of the Fermi level it is lowest (0.000) at +1.30 eV.", "The remaining notes are on the crystal's structure and ground state.", "The Cr ions lie on a symmetry axis and, by a rough count from the net moment, may have their d level partly filled, and no run started from a Jahn–Teller distortion that alternates from ion to ion. So r²SCAN+U could have missed a gap that needs such a distortion, or an order of the orbitals or charges.", "The electrons with a U may settle in several states, and this is the lowest that a search found in this cell.", "The crystal comes out as a metal with its U, which suits insulators: a U favours moments, and an order of charges or orbitals that would open a gap can be missed."]}, "run_times": {"this_property": ["Our DFT code, r²SCAN+U single point with density of states (18 atoms, 256 k-points, 1,800-point k-mesh for the density of states, spin-polarised): 46 s on 16 vCPUs (AMD EPYC)."]}}